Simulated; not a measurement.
{"formula": "Ga(SO4)F", "space_group": "C2/c", "property": "lattice thermal conductivity", "of": {"temperature_K": 600}, "method": {"name": "the phonons' Boltzmann equation with three-phonon, four-phonon and isotope scattering, and wave-like tunnelling between branches, on forces from r²SCAN", "program": "The DFT code, phono3py 4.13 and FourPhonon 1.3, with our own scripts for the force constants", "known_error": "In our test of r²SCAN near 300 K on 7 crystals with such strongly damped phonons, it was typically a factor of 1.4 from the measured value, and mostly too low."}, "notes": ["The crystal is taken as perfectly ordered, and any mixing of its elements on one kind of site, as in a solid solution, would usually lower the conductivity, and greatly if their masses differ widely.", "The conductivity is a mean over directions, for the perfect lattice as it is at 0 K, whether or not that survives to this temperature.", "The force constants were fitted to the forces in 100 randomly displaced supercells, with Born charges found by perturbation theory with r²SCAN.", "The strongest bonds set the cubic forces' share, which says little of a loosely held atom.", "The carriers' medians are weighted by the heat that each mode carries, and that of the free path needn't be the product of the other two. These medians follow whichever modes still carry the heat, so more scattering can raise them.", "Branches are counted from the lowest at each wavevector.", "The phonons' mesh has 686 wavevectors, and a listed mode's share of the heat is that of all its equivalent wavevectors together. The modes nearest Γ also stand for the longer waves that the mesh misses, so their shares, and those of the lowest frequencies, depend on the mesh. The four-phonon rates are sampled at random, so the lifetime and share of a mode that is scattered mostly that way can be far off.", "Tunnelling between branches is in the conductivity, and is left out of the shares of the heat and of the medians.", "An element's sites are numbered in the order in which the structure lists them.", "Wavevectors q are in the reciprocal axes of the conventional cell.", "The remaining notes are on the crystal's structure and ground state.", "The gap in r²SCAN is typically 20 to 30% too narrow, by our tests."], "caution": "Some of these results are doubtful; see the notes after them.", "values": {"conductivity_W_per_m_K": 2.3, "conductivity_by_axis_W_per_m_K": {"a": 3.0, "b": 1.5, "c": 2.6}, "principal_conductivities_W_per_m_K": [1.5, 2.5, 3.0], "isotopically_pure_conductivity_W_per_m_K": 2.3, "conductivity_in_100_nm_grains_W_per_m_K": 2.1, "conductivity_by_axis_within_one_100_nm_grain_W_per_m_K": {"a": 2.6, "b": 1.4, "c": 2.3}, "frequency_below_which_heat_is_carried_in_100_nm_grains_cm-1": {"50%": 87, "90%": 344}, "percent_of_heat_by_the_lowest_three_branches_in_100_nm_grains": 63, "lattice_thermal_diffusivity_mm2_per_s": 0.73, "isochoric_heat_capacity_MJ_per_m3_K": 3.19, "heat_carriers": {"median_free_path_nm": 6.9, "median_speed_km_per_s": 3.2, "median_lifetime_ps": 2.0, "percent_of_heat_capacity_that_carries_half_the_heat": 0.76}, "frequency_below_which_heat_is_carried_cm-1": {"50%": 72, "90%": 322}, "percent_of_heat_by_frequency_cm-1": {"0 to 50": 25, "50 to 100": 38, "100 to 150": 14, "150 to 200": 6, "200 to 250": 4, "250 to 300": 2, "300 to 350": 3, "350 to 400": 3, "over 400": 5}, "percent_of_heat_by_branch": {"1": 17, "2": 29, "3": 22, "4": 3, "5": 4, "6": 2, "7 to 42": 23}, "modes_that_carry_the_most_heat": [{"branch": 3, "at": "q = (1/7, 0, 0)", "equivalent_wavevectors": 2, "frequency_cm-1": 53, "speed_km_per_s": 6.8, "lifetime_ps": 9.4, "percent_of_heat": 3.5}, {"branch": 3, "at": "q = (0, 0, 1/7)", "equivalent_wavevectors": 2, "frequency_cm-1": 51, "speed_km_per_s": 6.5, "lifetime_ps": 9.2, "percent_of_heat": 3.2}, {"branch": 2, "at": "q = (1/7, 0, −1/7)", "equivalent_wavevectors": 2, "frequency_cm-1": 26, "speed_km_per_s": 3.4, "lifetime_ps": 34, "percent_of_heat": 3.1}, {"branch": 3, "at": "q = (1/7, 0, −1/7)", "equivalent_wavevectors": 2, "frequency_cm-1": 64, "speed_km_per_s": 8.0, "lifetime_ps": 4.3, "percent_of_heat": 2.2}, {"branch": 2, "at": "q = (0, 0, 1/7)", "equivalent_wavevectors": 2, "frequency_cm-1": 35, "speed_km_per_s": 5.0, "lifetime_ps": 9.3, "percent_of_heat": 1.9}, {"branch": 3, "at": "q = (1/7, 1/7, 0)", "equivalent_wavevectors": 4, "frequency_cm-1": 63, "speed_km_per_s": 6.0, "lifetime_ps": 3.7, "percent_of_heat": 1.8}, {"branch": 2, "at": "q = (1/7, 0, 0)", "equivalent_wavevectors": 2, "frequency_cm-1": 37, "speed_km_per_s": 5.0, "lifetime_ps": 8.6, "percent_of_heat": 1.8}, {"branch": 2, "at": "q = (0, 1/7, 1/7)", "equivalent_wavevectors": 4, "frequency_cm-1": 43, "speed_km_per_s": 4.8, "lifetime_ps": 5.5, "percent_of_heat": 1.7}], "heat_capacity_weighted_anharmonic_linewidth_percent_of_frequency": 5.7, "that_linewidth_without_four_phonon_scattering_percent": 3.4, "cubic_forces_at_classical_thermal_displacements_percent_of_harmonic": 18, "four_phonon_percent_of_heat_carrying_phonons_scattering": 34, "tunnelling_percent_of_conductivity": 25}, "structure": {"cell": {"a": 7.17, "b": 7.021, "c": 7.179, "beta": 119.77}, "sites": [["Ga", "4c", 0.25, 0.25, 0], ["S", "4e", 0, 0.1336, 0.25], ["O", "8f", 0.0986, 0.261, 0.1606], ["O", "8f", 0.1662, 0.0156, 0.4229], ["F", "4e", 0, 0.6639, 0.25]], "relaxed_in": "r²SCAN", "starting_structure": "a calculated one, made by putting other elements into a structure from the Materials Project or the Crystallography Open Database and relaxing it with the learned potential PET-OMat"}, "ground_state": {"method": "r²SCAN", "program": "dft", "energy_above_hull_meV_per_atom": 0, "magnetic_order": "none"}, "notes_on_the_results": {"notes": ["The direction of the lowest principal value lies along b.", "The conductivity would be 55% higher without four-phonon scattering, and unchanged in the relaxation-time approximation.", "Our own correction for the longest sound waves, which phono3py's mesh samples poorly, gives 11% of the conductivity.", "The grains' walls are taken to scatter every phonon. The conductivity in grains includes 0.58 W/(m K) of tunnelling, which was calculated again with the walls' scattering added to the modes' widths. The values by axis within one grain include tunnelling.", "Tunnelling isn't calculated again for the mean values without four-phonon scattering and with one isotope of each element, but is held at 0.58 W/(m K).", "By the fitted force constants, the lowest optical mode at Γ is 101 cm⁻¹, with 75% of its kinetic energy on O (48% on O2 and 27% on O1), 13% on F and 12% on S; and the lowest mode of the waves that double the cell, at q = (1/2, 1/2, 1/2), is 70 cm⁻¹, with 50% of its kinetic energy on Ga, 33% on O (18% on O2 and 14% on O1) and 10% on F. A mode can be low because its atoms are heavy, so these shares needn't show which atom is held most loosely.", "At 600 K its phonons are strongly damped. Heat then also shifts their frequencies, which is left out, and can change the value by a third or more.", "A separate calculation of its harmonic spectrum, by frozen waves, found no imaginary mode at its own wavevectors."]}, "run_times": {"this_property": ["Drawing of randomly displaced supercells: 2 s on 4 vCPUs (AMD EPYC).", "r²SCAN single point, 66 runs: from 6 s (56 atoms, 2×2×2 k-mesh) to 13 s (70 atoms, 2×2×2 k-mesh) on 16 vCPUs (AMD EPYC), summing to 10 min.", "r²SCAN single point, 38 runs: from 12 s (42 atoms, 2×2×2 k-mesh) to 27 s (70 atoms, 4 k-points) on 4 vCPUs (AMD EPYC), summing to 11 min.", "r²SCAN DFPT permittivity and Born charges with their ground state (14 atoms, 72 k-points, further k-points of its own for the field's response): 13 s on 16 vCPUs (AMD EPYC).", "phono3py and FourPhonon, phonon Boltzmann transport with three-phonon scattering and randomly sampled four-phonon processes, after a fit of force constants to given forces (14 atoms, 686 three-phonon q-points): 6.5 min on 16 vCPUs (Intel Xeon).", "Together these used 5.3 vCPU-hours."]}}